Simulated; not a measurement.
{"formula": "NbON", "space_group": "P2_1/c", "property": "point defect", "of": {"defect": "Ti on Nb's site"}, "method": {"name": "HSE06 supercell at one k-point, with the atoms held where r²SCAN left them after a search in PBEsol, and corrected for its size", "program": "VASP 6.6.1, with our DFT code for the band gap and the permittivities, and pydefect 0.10.1 for the correction", "known_error": "Only two deep acceptors' levels were checked, which were 0.06 and 0.13 eV deeper than measured."}, "notes": ["Charges from +1 to −1 were calculated, in a supercell of 96 atoms whose images lie 10.4 Å apart. There, at one mean-value k-point, away from Γ, VASP relaxed nine defect structures with PBEsol, and then, with r²SCAN, the best at each charge that the defect held. A relaxation stops, often at its first step in the second functional, once it is predicted to gain under 4 meV more in the first or 8 meV in the second, and that gain is counted. One that runs out of steps may have up to 50 meV left. The size correction (after Kumagai and Oba) uses a static permittivity of 22 to 40 by axis.", "Where Ti has a partly filled d or f shell, its levels are less sure, since its structures and spins come from semilocal functionals, and a hybrid too can misplace such a shell.", "Only the nearest neighbours are listed, so longer bonds may be left out.", "In such a compound of Nb, HSE06's gap may be too wide as well as too narrow, and the levels' depths err with it.", "The remaining notes are on the crystal's structure and ground state.", "The gap in r²SCAN is typically 20 to 30% too narrow, by our tests."], "caution": "Some of these results are doubtful; see the notes after them.", "values": {"host_band_gap_eV": 2.76, "stable_charges": [0, -1], "transition_levels": [{"charges": "0/-1", "above_valence_band_eV": 0.43, "below_conduction_band_eV": 2.33}]}, "structure": {"cell": {"a": 4.982, "b": 5.04, "c": 5.197, "beta": 99.72}, "sites": [["Nb", "4e", 0.2074, 0.0483, 0.2804], ["O", "4e", 0.4394, 0.1782, 0.6503], ["N", "4e", 0.0547, 0.7451, 0.5253]], "relaxed_in": "r²SCAN", "starting_structure": "a measured one from the Crystallography Open Database"}, "ground_state": {"method": "r²SCAN", "program": "our DFT code", "energy_above_hull_meV_per_atom": 0, "magnetic_order": "none"}, "notes_on_the_results": {"notes": ["VASP then ran HSE06 on three of the defect's structures and on the perfect cell, with the atoms held. Those are the states that were stable in r²SCAN or might become so, with any other spin that lay lowest in PBEsol but that neither of the two could hold, and the hybrid hasn't tested any other charge. The valence-band top is the perfect cell's highest level, moved by r²SCAN's step from its k-point to the true top, and the gap of 2.8 eV is HSE06's by our DFT code.", "As the Fermi level rises through the gap, the defect's charge goes from 0 to −1. (0/−1) lies 0.43 eV above the valence-band top and 2.33 eV below the conduction-band bottom. No positive state was found to be stable in the gap.", "Counting from the valence-band top, the study from r²SCAN's energies, in the same gap, has (0/−1) at 0.59 eV.", "At a charge of −1, it has 3 O at 1.95 to 2.13 Å and 4 N at 2.05 to 2.18 Å, where Nb had 3 O at 1.99 to 2.17 Å and 4 N at 2.04 to 2.20 Å. At a charge of 0, with one unpaired electron and 36% of the atoms' spin on one N, it has 3 O at 1.94 to 2.12 Å and 4 N at 2.01 to 2.29 Å, where Nb had 3 O at 1.99 to 2.17 Å and 4 N at 2.04 to 2.20 Å.", "At a charge of 0, HSE06 leaves a force of 0.7 eV/Å, net of any in the perfect cell, on an atom, so that state might gain up to some tenths of an eV by relaxing."]}, "run_times": {"this_property": ["Our DFT code, r²SCAN single point (12 atoms, 80 k-points): 10 s on 4 vCPUs (Intel Xeon Platinum 8488C).", "Our DFT code, HSE06 single point with band energies (12 atoms, 80 k-points, bands at 5 k-points): 65 s on 16 vCPUs (AMD EPYC).", "Our DFT code, r²SCAN single point with band energies (12 atoms, 160 k-points, bands at 4 k-points): 11 s on 4 vCPUs (AMD EPYC).", "Our DFT code, r²SCAN DFPT Γ-point phonons, permittivity and Born charges with their ground state (12 atoms, 120 k-points, further k-points of its own for the field's response): 26 s on 16 vCPUs (AMD EPYC).", "pydefect, finite-size charge corrections, 19 runs: 2 to 5 s each on 4 vCPUs, summing to 54 s.", "Its runs, timed or not, include those on the perfect crystal, and the semilocal search for the defect's structures."]}}